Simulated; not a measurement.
{"formula": "AlF3", "space_group": "Pm-3m", "property": "Pockels effect", "method": {"name": "the symmetry of the structure as r²SCAN relaxed it, within 0.03 Å", "program": "dft", "known_error": "It is exact for that structure, but the relaxation can lose a weak distortion, and can't find one that the starting structure's symmetry forbids."}, "notes": ["The remaining notes are on the crystal's structure and ground state.", "A real form can lie above another if it is made at high pressure or temperature. DFT can also misrank two forms, as r²SCAN puts rutile above anatase, and hcp Co above bcc.", "The gap of a halide in r²SCAN is typically 25 to 35% too narrow, by our tests."], "structure": {"cell": {"a": 3.596}, "sites": [["Al", "1a", 0, 0, 0], ["F", "3d", 0.5, 0, 0]], "relaxed_in": "r²SCAN", "starting_structure": "a calculated one from the Materials Project"}, "values": {"largest_r_pm_per_V": 0.0, "largest_n3r_pm_per_V": 0.0, "largest_n3r_over_the_permittivity_along_the_field_pm_per_V": 0.0}, "ground_state": {"method": "r²SCAN", "program": "dft", "energy_above_hull_meV_per_atom": 10, "magnetic_order": "none"}, "notes_on_the_results": {"notes": ["It is zero, since the crystal has an inversion centre.", "The remaining notes are on the crystal's structure and ground state.", "The crystal's relaxation began in space group P321 with 12 atoms in the primitive cell, and ended within 0.03 Å of the higher symmetry of space group Pm-3m.", "The crystal lies 10 meV per atom above another structure of this formula, a measured one (COD 1000467) in space group R-3c."]}}